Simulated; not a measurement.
{"formula": "Ce2CrN3", "space_group": "Immm", "property": "surface energy and work function", "of": {"face": "(0 0 1)", "termination": "N, with Ce at 0.25 Å beneath it as cut"}, "method": {"name": "r²SCAN on a slab", "program": "dft", "known_error": "In our r²SCAN tests on four faces of Fe and Ni, work functions were 0.25 to 1.0 eV too low, and Fe's mean surface energy matched measurement; other magnets' are untested."}, "notes": ["The slab was started in the crystal's magnetic order, and no other was tried at the face.", "The surface stress is rough: in our test on one face of a metal, it went from 0.8 to 1.9 N/m with the mesh and the thickness.", "The moments are sizes, for each element's outermost atoms, however deep those lie. Each is within a sphere whose radius is about 0.4 of its atom's shortest bond, so a change in that bond at the face changes the value by that alone.", "The cut breaks 30.5 Ce–Ce (3.65 Å) and 15.2 Ce–N (2.34 Å) bonds per nm², for the two new faces together.", "The slab is bare and stoichiometric. A learned potential (PET-OMat) chose its cut and starting positions, from which r²SCAN relaxed it. A reconstruction may have been missed, and no other thickness was tried.", "The remaining notes are on the crystal's structure and ground state.", "r²SCAN leaves the 4f electron of trivalent Ce at the Fermi level, which can make an insulator a metal. A partly filled 4f shell has several states in r²SCAN, and a calculation can end in one that is up to 0.1 eV per atom above the lowest.", "r²SCAN can give a metal moments that are too large, or that the real one lacks, and can choose the wrong order."], "structure": {"cell": {"a": 3.425, "b": 3.831, "c": 12.476}, "sites": [["Ce", "4i", 0, 0, 0.354], ["Cr", "2a", 0, 0, 0], ["N", "2d", 0.5, 0, 0.5], ["N", "4i", 0, 0, 0.1662]], "relaxed_in": "r²SCAN", "starting_structure": "a calculated one from the Materials Project", "slab": {"atoms": 24, "thickness_A": 12.5, "surface_cell": {"a": 5.14, "b": 5.14, "gamma": 83.6}}}, "values": {"surface_energy_J_per_m2": 1.4, "work_function_eV": 2.54, "tensile_surface_stress_averaged_over_directions_N_per_m": 4.6, "outer_atoms_move_out_from_slab_middle_A": {"N": -0.04}, "moment_within_spheres_of_topmost_atoms_μB": {"Cr": 2.05}, "their_moment_within_spheres_in_the_crystal_μB": {"Cr": 2.08}}, "ground_state": {"method": "r²SCAN", "program": "dft", "energy_above_hull_meV_per_atom": 0, "magnetic_order": "antiferromagnetic"}, "run_times": {"this_property": ["The learned potential PET-OMat, first guess at the structure, which DFT may not use (12 atoms): 7 s on 4 vCPUs (Intel Xeon).", "The learned potential PET-OMat, screening and relaxations of candidate slabs, 3 runs (at most 96 atoms): from 43 s (1 face) to 4.7 min (12 faces) on 16 vCPUs, summing to 6.9 min.", "r²SCAN relaxation in a fixed cell, 3 runs (spin-polarised, cell with vacuum): from 72 s (24 atoms, 64 k-points, 4 steps) to 19 min (72 atoms, 18 k-points, 8 steps) on 16 vCPUs (Intel Xeon), summing to 23 min.", "r²SCAN single point, 6 runs (spin-polarised): from 43 s (12 atoms, 11×11×11 k-mesh) to 18 min (72 atoms, 40 k-points, cell with vacuum) on 16 vCPUs (Intel Xeon), summing to 32 min.", "r²SCAN single point with band energies (48 atoms, 72 k-points, bands at 20 k-points, spin-polarised, cell with vacuum): 6.1 min on 16 vCPUs (Intel Xeon).", "Together these used 18 vCPU-hours.", "These runs were for 3 cuts of its faces together."]}}